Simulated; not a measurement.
{"film": "amorphous Sn–Zn oxide (Sn:Zn = 1:2)", "defect": "one added H", "series": "Added H atoms in amorphous Sn–Zn oxide (Sn:Zn = 1:2), from site to site", "method": "Plane-wave PAW DFT in our DFT code, at the one k-point (¼, ¼, ¼) and at the film's own fixed lattice. r²SCAN found the structures, with the middle of a smooth cutoff at 330 eV in the searches and then at 540 eV. HSE06, DD-PBE0 and HISS are single points at those structures, at 510 eV. DD-PBE0 has 1/ε∞ = 0.269 of exact exchange, by the film's calculated ε∞, and HISS is a double range-separated hybrid. An even number of electrons was relaxed without spin, and then tested for a lower magnetic state in r²SCAN, but in the hybrids only at saddles with a narrow gap. \"HSE06, relaxed\" is no single point, but has each structure converged again in HSE06. At each charge DFT relaxed starting structures about the site, and for a full shell that stayed there a learned potential proposed more. The lowest form at the site was taken, which needn't be the lowest in the cell. Where hops were searched, it then settled, step by step, into any lower minimum that it reaches with its electrons kept, either over less than 0.2 eV or, if that minimum is no hop away, by a way no higher than its lowest hop. Values are for the settled form unless they say otherwise. H was searched throughout one sphere, of radius 3.5 Å about an O, so its forms lie at different places. At +1 it's a hydroxyl. At −1 it was searched as H⁻ on metal, and separately as a hydroxyl beside two electrons that metals trap within 4.2 Å of the H, and a level takes the lower of those in each method unless it says otherwise. That second search mostly began by drawing two metals together as the O between them made way, or by making room for a lone pair on any Sn, Sb or Ge. It had no learned potential, hops or settling, so how fast its form arises is unknown, and charge 0 wasn't started from it. A formation energy has the Fermi level at the conduction edge, counts O from ½O₂ and H from ½H₂ at rest, and has Kumagai and Oba's correction for a charge's images. A level (q/q′) is the Fermi level at which those charges tie. Levels are counted from the same method's conduction edge in the perfect cell, with its atoms at rest, so a negative one is in the gap and a positive one in the band. That edge is at Γ, from a 2×2×2 mesh. Electrons that spread over more than a quarter of the atoms are the band's, and give no value. Atoms' shares and charges, lengths and harmonic wavenumbers are r²SCAN's. A free energy adds the ideal gas and three modes for each atom that comes or goes, and no other change in the film's vibrations or edges. To see whether the glass itself had relaxed, each full shell's form was undone, with any missing O put back in the best of up to 25 holes. A form one hop away wasn't, and may include such a gain. It's the end of one of the lowest few hops, and others may end lower. A metal counts as bonded to O and to H within 2.6 and 2.35 Å for Sn and 2.5 and 2.25 Å for Zn. A bond to O is broken or made if it passes that by 0.15 Å on both sides. Coordinates are in Å from the O, the vacant site, the H or the middle of two H.", "film's_making": "The film is modelled by 6 cubic and periodic cells of 154 atoms, with no surface and no hydrogen of their own. They're fully oxidised (Sn at +4, Zn at +2), so no cation dopes them, and they have no carriers. A learned potential cooled each from a melt, at 30 K/ps from 1,900 to 700 K, at no pressure. Its cations began mixed at random, and cells so small can't show whether they would separate. 1 more of this film's cells was dropped for beginning to crystallise. r²SCAN relaxed the cells to zero pressure, though a cube keeps a shear stress, mostly of 1 to 2 GPa, and aged them: it put a vacancy (neutral, and +2) or a proton at each O, or a hydride beside each metal atom, relaxed, undid that and relaxed again, and kept forms that were over 0.04 eV lower with no O–O or metal–metal bond. A wider search can still find lower ones. A sputtered or ALD film isn't made so, and its structure may differ.", "known_errors": "A random sample of defects was repeated, across some tens of amorphous oxides of In or Sn with various other cations. At the same structures, 34 r²SCAN levels differed in VASP by 0.03 eV, and 70 formation energies by 0.05 (root mean squares; 2 and 4% of the gap). From each method's conduction edge, 136 levels lay on average 0.53 eV higher in r²SCAN than in the RPA with G₀W₀'s edge, and 0.38 higher in HSE06 (20 and 14% of G₀W₀'s gap). DD-PBE0's and HISS's differed from the RPA's by 2 and 4% of it (root mean squares), though their gaps are 19 and 23% wider. None of those was a one-electron level, or that of a hydroxyl's own search. At 16 sites in ten oxides with other cations than In, Ga and Zn, about 50% more starts were added to r²SCAN's search for a hydroxyl at −1. Fourteen kept their energy within 0.05 eV. One came out 0.09 eV higher, and one 0.74 lower, which lowers its level by about a third of r²SCAN's gap. The following tests are of the same methods in amorphous In–Ga–Zn oxides. At 34 sites r²SCAN's search was repeated with twice the effort and another seed. Of their 60 forms, 49 kept their energy within 0.05 eV. Seven came out lower, by up to 0.4 eV (about 30% of r²SCAN's gap), and four higher, by up to 0.75. Forms in five compositions were relaxed again in cells eight times as large, in r²SCAN at the lower cutoff and with no new search. Some bare vacancies then gave their electrons to the band, and fell by 0.4 to 1.5 eV (30% of r²SCAN's gap or more), so the small cell can hold forms that a film wouldn't. They were all three neutral ones whose filled level lay within 0.3 eV of the conduction edge, three of 13 from there to 0.7, and seven of nine at +1 within 0.6, but none of 13 deeper forms. With electrons kept at the defect, 39 levels moved by 0.05 eV (root mean square; 4% of that gap), and 81 formation energies by 0.06, but 20 others, in which more than five atoms move over 0.5 Å, by 0.18 (15%). Those tests were made before the hydroxyl was searched at −1. With about twice the starts its energy stayed within 0.05 eV at 17 of 24 sites, fell at six, by up to 0.3 eV (about 25% of r²SCAN's gap), and rose at one, by 0.4. A site then also starts from the whole cell's other minima, which lowered about one in eight, by a median of 0.3 eV and up to 1.2. Others may be missed by as much. In cells eight times as large, 20 forms with two electrons trapped beside one H were relaxed again too. Five of the nine whose filled level lay over r²SCAN's conduction edge or within 0.3 eV of it gave them to the band, but none of 11 deeper ones. With their electrons kept, their levels moved by 0.05 eV (root mean square; 3% of r²SCAN's gap). With the hydroxyl, 13 r²SCAN levels differed in VASP by 0.02 eV (2% of the gap), and 11 lay on average 0.57 eV over the RPA's, HSE06's 0.36 over, DD-PBE0's 0.04 under and HISS's 0.06 over (19, 12, 1 and 2% of G₀W₀'s gap). The correction for images puts its whole charge at the H, which by a model of two point charges lowers its level by about 0.02 eV.", "lab_check": "Nothing that this method gives for defects in this film has been checked against measurements. Against six measured amorphous oxides with Sn or Mg, HSE06's gaps were on average 31% too narrow, and HISS's and DD-PBE0's 12 and 15% off (root mean squares). What follows is of the same method in oxides of In, Ga and Zn alone. We found no measured thermodynamic level or formation energy of this defect in an amorphous film, so those and their trends with composition are unchecked. r²SCAN and HSE06 make H a shallow donor in crystalline ZnO, In₂O₃ and β-Ga₂O₃, as H or muonium is observed to be, while DD-PBE0 and HISS put its (+1/−1) level 0.3 eV under β-Ga₂O₃'s conduction edge. In dense amorphous InGaZnO₄ each method makes the lowest H⁺ stabler than the lowest H⁻ up to the conduction edge, in all eight cells, and in HSE06 no neutral atom was stable at any of 58 sites, as measured carriers and muons imply. A hydroxyl beside two trapped electrons, which was searched after that check, is stabler than the cell's lowest H⁺ at the edge in one of them in DD-PBE0 and HISS, and in none in r²SCAN or HSE06. With no bar set, H⁻'s filled level there (at the 50 or so sites where it stood out from the valence band) was on average 27% shallower in HSE06 than a measured state that grows with H but may be OH's, and 3 to 6% deeper in HISS and DD-PBE0. Five of hydrogen's harmonic wavenumbers in crystalline ZnO and In₂O₃ were 5.3% from measured ones in r²SCAN (root mean square, with the stretches' anharmonicity taken out), which just misses our bar of 5%. HSE06's gap of amorphous InGaZnO₄ is 21% under measured ones, and DD-PBE0's and HISS's are 8 to 9% over.", "cell": {"atoms": "Sn22 Zn44 O88", "side_Å": 12.32, "film's_density_g/cm³": 5.98}, "site": "cell 4, site 98, an O that was chosen at random, apart from its cell's others", "cell's_gap_eV": {"r²SCAN": 1.11, "HSE06": 2.22, "DD-PBE0": 3.1, "HISS": 3.15, "HSE06, relaxed": 2.28}, "calculated_static_permittivity_in_the_correction": 14.5, "charges": [{"charge": "+1", "starting_structures": "59, of which 10 went to another place or bonding", "hydrogen_is": "a hydroxyl", "hydrogen": [{"nearest_O_Å": 0.987, "next_O_Å": 1.83, "between_those_O_Å": 2.77, "nearest_O's_metals": "Zn at 2.03 Å (4 O), Zn at 2.08 Å (4 O), Sn at 2.26 Å (6 O)", "Bader_charge_e": 0.61}], "from_the_chosen_site_Å": 1.97, "film's_change": {"furthest_move": "Zn by 0.65 Å", "move_over_0.5_Å": "1 Zn", "bonds_broken": "2 Zn–O", "bonds_made": "1 Zn–O"}, "atoms_within_3.5_Å_xyz": "H 0.00 0.00 0.00; O 0.35 -0.88 -0.29; O -0.28 1.45 1.07; Zn 1.91 -0.85 1.09; Zn -0.64 2.39 -0.71; Zn 1.39 -0.77 -2.03; Sn -0.74 -2.20 1.18; O -2.20 -0.76 1.23; O 0.61 -1.17 2.48; O 2.70 0.86 1.12; Sn -2.20 1.25 1.78; O -0.69 1.75 -2.57; Sn 1.43 2.39 1.68; O -2.71 1.85 -0.21; O 2.73 0.72 -1.81; O 1.19 3.14 -0.24", "H's_wavenumbers_cm⁻¹": [3327, 1099, 903], "formation_energy_eV": {"r²SCAN": -1.12, "HSE06": -0.98, "DD-PBE0": -0.62, "HISS": -0.66, "HSE06, relaxed": -0.93}, "of_which_the_images'_correction_in_r²SCAN_eV": 0.1}, {"charge": "0", "searched_without": "any start from the hydroxyl beside trapped electrons, which with one electron may be a form too, and the lowest", "starting_structures": "2, of which 2 gave electrons to the conduction band", "no_form": "r²SCAN found none here, and the hybrids weren't tried."}, {"charge": "−1", "searched_as": "H⁻ on metal", "starting_structures": "45, of which 7 went to another place or bonding and 20 gave electrons to the conduction band", "hydrogen_is": "H on metal", "hydrogen": [{"nearest_O_Å": 2.418, "its_metals": "Zn at 1.68 Å (3 O), Zn at 1.71 Å (5 O), Zn at 2.02 Å (4 O)", "Bader_charge_e": -0.4}], "from_the_chosen_site_Å": 2.66, "film's_change": {"furthest_move": "O by 0.62 Å", "move_over_0.5_Å": "1 O and 1 Zn", "bonds_broken": "1 Zn–O", "bonds_made": "1 Zn–O"}, "atoms_within_3.5_Å_xyz": "H 0.00 0.00 0.00; Zn 0.81 0.76 -1.26; Zn -1.12 1.20 0.49; Zn 0.81 -1.73 -0.67; O -1.75 0.69 -1.52; O -0.32 -2.29 0.88; O 2.39 -0.40 -0.51; O 0.63 2.29 1.15; O -0.83 0.57 2.45; O 0.55 -0.87 -2.47; Zn 1.15 -1.73 2.13; O 2.15 -0.13 2.37; Zn -1.37 -0.65 -2.99; O 1.30 2.61 -1.71; O -2.43 -1.83 -1.55; Sn 0.91 1.42 2.98; Zn -3.35 -0.25 -0.71", "H's_wavenumbers_cm⁻¹": [1414, 1215, 768], "highest_filled_Kohn–Sham_level_with_over_8%_on_H,_where_near_or_over_the_valence_edge_eV": {"r²SCAN": -0.27, "HSE06": -1.15, "DD-PBE0": -1.99, "HISS": -1.88, "HSE06, relaxed": -1.26}, "formation_energy_eV": {"r²SCAN": 1.94, "HSE06": 1.8, "DD-PBE0": 1.41, "HISS": 1.4, "HSE06, relaxed": 1.75}, "of_which_the_images'_correction_in_r²SCAN_eV": 0.12, "a_lower_form_one_hop_away": {"hop": "from H on metal to a hydroxyl", "barrier_in_r²SCAN_eV": 0.42, "formation_energy_eV": {"r²SCAN": 1.87, "HSE06": 1.81, "DD-PBE0": 1.48, "HISS": 1.58, "HSE06, relaxed": 1.72}}, "to_add_for_a_free_energy_eV": {"for its H, against 0.05 bar of H₂": {"100 °C": 0.33}}}, {"charge": "−1", "searched_as": "a hydroxyl beside two trapped electrons", "starting_structures": "128, of which 93 gave electrons to the conduction band, 6 went to another place or bonding and 1 trapped their charge elsewhere in the film. The structure given was relaxed from a minimum of another search in this cell", "hydrogen_is": "a hydroxyl", "hydrogen": [{"nearest_O_Å": 0.97, "next_O_Å": 2.44, "between_those_O_Å": 2.8, "nearest_O's_metals": "Zn at 2.06 Å (4 O), Sn at 2.16 Å (6 O), Sn at 2.48 Å (4 O)", "Bader_charge_e": 0.55}], "trapped_electrons": {"of_the_highest_filled_level": "Sn with 4 O has 25% (and gains 0.81 e)"}, "from_the_chosen_site_Å": 3.45, "film's_change": {"furthest_move": "Zn by 0.85 Å", "move_over_0.5_Å": "1 Zn and 3 O", "bonds_broken": "1 Sn–O and 1 Zn–O", "bonds_made": "1 Zn–O"}, "atoms_within_3.5_Å_xyz": "H 0.00 0.00 0.00; O 0.92 -0.21 0.22; O -1.09 -2.16 0.30; Sn 0.08 0.75 2.34; Zn -0.15 0.23 -2.47; O -2.06 1.07 0.88; Sn 0.96 -2.36 -0.01; Zn 2.28 1.07 -0.66; O 0.47 -1.67 -2.01; Zn -1.98 2.30 -0.68; Zn -1.93 -1.96 -1.50; O 1.79 0.64 -2.52; O -0.87 2.15 -2.29; O -0.65 -1.18 3.05", "H's_wavenumbers_cm⁻¹": [3640, 855, 793], "trapped_electrons'_Kohn–Sham_level_eV": {"r²SCAN": 0.31, "HSE06": -0.11, "DD-PBE0": -0.85, "HISS": -0.44, "HSE06, relaxed": -0.51}, "formation_energy_eV": {"r²SCAN": 1.22, "HSE06": 1.01, "DD-PBE0": 0.66, "HISS": 0.79, "HSE06, relaxed": 0.9}, "of_which_the_images'_correction_in_r²SCAN_eV": 0.09, "to_add_for_a_free_energy_eV": {"for its H, against 0.05 bar of H₂": {"100 °C": 0.44}}, "relaxed_at_+1,_in_r²SCAN_at_the_lower_cutoff": {"over_the_form_given_at_+1_eV": 0.85, "film's_furthest_atom_from_its_first_place_Å": 0.78}}], "level_(+1/−1)_from_the_conduction_edge_eV": {"r²SCAN": 1.17, "HSE06": 0.99, "DD-PBE0": 0.64, "HISS": 0.73, "HSE06, relaxed": 0.92}, "that_level_with_each_form_at_−1_eV": {"searched as H⁻ on metal": {"r²SCAN": 1.53, "HSE06": 1.39, "DD-PBE0": 1.01, "HISS": 1.03, "HSE06, relaxed": 1.34}, "searched as a hydroxyl beside two trapped electrons": {"r²SCAN": 1.17, "HSE06": 0.99, "DD-PBE0": 0.64, "HISS": 0.73, "HSE06, relaxed": 0.92}}, "that_level_with_the_lower_forms_one_hop_away_eV": {"r²SCAN": 1.17, "HSE06": 0.99, "DD-PBE0": 0.64, "HISS": 0.73, "HSE06, relaxed": 0.92}, "stable_charge_at_the_conduction_edge,_before_any_hop": {"r²SCAN": "+1", "HSE06": "+1", "DD-PBE0": "+1", "HISS": "+1", "HSE06, relaxed": "+1"}, "those_methods_agree_on_it": true, "notes": ["In the first form at −1, in r²SCAN, the highest filled level lies over the conduction edge or within 0.3 eV of it, so in a larger cell the band may take its electrons.", "In the second form at −1, in r²SCAN and HSE06, the highest filled level lies over the conduction edge or within 0.3 eV of it, so in a larger cell the band may take its electrons.", "In the second form at −1, the film doesn't go back once the defect is undone, but in r²SCAN stays 0.10 eV over where it began."], "note_on_the_runs": "A run of rough relaxations has up to four, with the time of all and the steps of the longest.", "run_times": ["rough r²SCAN relaxations of a search, in our DFT code, 67 runs (154 to 155 atoms): 61 to 1,628 s each on 4 vCPUs (AMD EPYC, Intel Xeon).", "relaxations with a learned potential, and not DFT, 2 runs (155 atoms): 6 to 7 s each on one shared H100.", "r²SCAN relaxation and single point, in our DFT code, 7 runs (154 to 155 atoms): 128 to 577 s each on 8 vCPUs (AMD EPYC, Intel Xeon).", "single points in HSE06, DD-PBE0, HISS, with the search for lower states, in our DFT code, 4 runs (154 to 155 atoms): 38 to 66 s each on one H100.", "HSE06 relaxation and single point, in our DFT code, 4 runs (154 to 155 atoms): 21 to 22 s each on one H100.", "r²SCAN force constants by finite differences, in our DFT code, 3 runs (155 atoms): 179 to 491 s each on 8 vCPUs (AMD EPYC, Intel Xeon).", "the molecule H₂ in each method, in our DFT code (2 atoms): 237 s on 8 vCPUs (Intel Xeon).", "single points in r²SCAN, HSE06, DD-PBE0, HISS, with the search for lower states, in our DFT code (154 atoms): 104 s on one H100.", "single points in HSE06, with the search for lower states, in our DFT code (154 atoms): 38 s on one H100."]}